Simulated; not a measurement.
{"formula": "CaCoGe2O6", "space_group": "C2/c", "property": "phonon spectrum", "method": {"name": "harmonic phonons by finite displacements in r²SCAN+U", "program": "The DFT code for the forces and phonopy 4.13 for the interpolation, with our own scripts for the force constants and sums", "known_error": "In our tests of r²SCAN on magnetic insulators, mostly with a U, the highest optical frequency at Γ, without any longitudinal shift, was typically 1% from the measured one and at worst 35% (17 crystals), and the entropy, which lacks the spins' part, up to 22% too low (4)."}, "notes": ["The force constants are from frozen waves at 6 distinct wavevectors, on a superlattice that is at least 10 Å across.", "The LO–TO splitting is from Born charges and ε∞ found by perturbation theory with PBEsol+U, on the crystal as relaxed in PBEsol+U, with a U of 3.32 eV on Co, so the longitudinal modes and the highest frequency are less sure than the rest.", "The optical frequencies at Γ are without the shift of the longitudinal modes.", "The sums over the modes are given whether or not the crystal survives to each temperature, and leave out anharmonicity, thermal expansion and the spins' part.", "An instability between the calculated wavevectors could be missed, as could a weak one to a uniform strain.", "The Debye temperature is that of a Debye spectrum with the same mean frequency, and can lie far from the usual one, which rests on the sound waves.", "The dispersion's lines are in the reciprocal axes of the conventional cell, and run from Γ up to the wave that doubles the primitive cell. A point with * is interpolated, which is least sure for the lowest branches, and can make a real mode imaginary. At ζ = 0 the longitudinal modes have their shift for that direction.", "Wavevectors q are in the reciprocal axes of the conventional cell.", "The remaining notes are on the crystal's structure and ground state.", "In our tests on oxides, the gap in r²SCAN with a U missed measured ones by 0.5 eV on average, and was about as often too wide as too narrow.", "r²SCAN+U can choose the wrong magnetic order, or give one to a crystal that really has none."], "values": {"has_imaginary_modes": false, "highest_frequency_cm-1": 886, "optical_frequencies_at_gamma_cm-1": [92, 97, 123, 142, 142, 143, 149, 150, 157, 163, 186, 187, 200, 202, 221, 230, 235, 240, 245, 254, 258, 265, 279, 284, 289, 293, 295, 302, 319, 330, 344, 349, 368, 369, 380, 386, 399, 416, 432, 438, 445, 486, 496, 511, 542, 710, 712, 743, 746, 763, 792, 796, 809, 815, 829, 835, 835], "highest_longitudinal_frequency_at_gamma_cm-1": 862, "frequencies_at_zone_boundary_cm-1": {"q = (1/2, 1/2, 0)": [65, 72, 76, 85, 112, 127, 128, 146, 148, 150, 158, 164, 172, 182, 196, 204, 208, 210, 226, 227, 236, 237, 255, 256, 272, 274, 288, 288, 295, 299, 306, 317, 342, 350, 351, 364, 376, 380, 392, 393, 424, 438, 445, 455, 485, 508, 514, 546, 710, 712, 749, 753, 781, 794, 798, 807, 825, 834, 834, 872], "q = (1, 0, 0)": [80, 90, 92, 92, 101, 127, 132, 147, 153, 157, 161, 172, 180, 189, 197, 200, 205, 216, 221, 224, 226, 229, 252, 257, 262, 270, 276, 297, 298, 315, 319, 321, 336, 337, 350, 357, 378, 380, 382, 400, 409, 433, 441, 467, 503, 503, 503, 550, 710, 712, 759, 766, 774, 782, 796, 799, 818, 829, 838, 886], "q = (0, 0, 1/2)": [88, 88, 105, 105, 114, 114, 128, 128, 159, 159, 170, 170, 181, 181, 193, 193, 211, 211, 227, 227, 238, 238, 246, 246, 271, 271, 286, 286, 301, 301, 320, 320, 335, 335, 353, 353, 373, 373, 400, 400, 434, 434, 472, 472, 495, 495, 527, 527, 735, 735, 753, 753, 798, 798, 800, 800, 825, 825, 831, 831], "q = (1/2, 1/2, 1/2)": [94, 102, 108, 121, 121, 127, 131, 144, 156, 165, 166, 171, 181, 186, 199, 201, 204, 210, 220, 226, 234, 239, 243, 254, 256, 269, 280, 288, 299, 309, 310, 322, 337, 343, 352, 357, 366, 372, 393, 394, 434, 443, 445, 468, 489, 510, 528, 530, 733, 740, 754, 759, 781, 782, 806, 813, 820, 827, 831, 841], "q = (1, 0, 1/2)": [110, 110, 124, 124, 141, 141, 146, 146, 161, 161, 166, 166, 175, 175, 186, 186, 206, 206, 222, 222, 243, 243, 253, 253, 262, 262, 281, 281, 302, 302, 313, 313, 338, 338, 359, 359, 378, 378, 388, 388, 423, 423, 459, 459, 492, 492, 536, 536, 740, 740, 750, 750, 779, 779, 816, 816, 818, 818, 840, 840]}, "dispersion_cm-1": {"(ζ, 0, 0)": {"ζ = 0": [0, 0, 0, 92, 97, 127, 143, 143, 143, 149, 150, 157, 163, 186, 187, 200, 204, 229, 235, 240, 245, 251, 254, 265, 266, 279, 284, 289, 295, 302, 319, 324, 330, 346, 349, 369, 372, 384, 386, 399, 416, 432, 438, 445, 486, 511, 519, 542, 710, 712, 743, 746, 792, 796, 808, 809, 829, 835, 835, 854], "ζ = 1/2*": [50, 59, 87, 107, 107, 116, 119, 134, 150, 156, 158, 165, 176, 177, 187, 199, 211, 220, 226, 232, 247, 255, 257, 258, 259, 270, 279, 291, 295, 301, 323, 325, 335, 345, 353, 364, 373, 376, 384, 402, 418, 427, 432, 462, 492, 508, 514, 544, 710, 712, 750, 753, 786, 790, 807, 807, 814, 833, 836, 874], "ζ = 1": [80, 90, 92, 92, 101, 127, 132, 147, 153, 157, 161, 172, 180, 189, 197, 200, 205, 216, 221, 224, 226, 229, 252, 257, 262, 270, 276, 297, 298, 315, 319, 321, 336, 337, 350, 357, 378, 380, 382, 400, 409, 433, 441, 467, 503, 503, 503, 550, 710, 712, 759, 766, 774, 782, 796, 799, 818, 829, 838, 886]}, "(0, ζ, 0)": {"ζ = 0": [0, 0, 0, 92, 97, 123, 142, 143, 143, 149, 152, 157, 163, 187, 199, 200, 202, 221, 230, 235, 242, 245, 255, 258, 265, 279, 289, 289, 293, 295, 302, 324, 330, 344, 349, 368, 380, 386, 392, 416, 432, 435, 445, 459, 496, 498, 511, 542, 709, 712, 743, 763, 763, 792, 796, 815, 829, 833, 835, 862], "ζ = 1/2*": [55, 70, 85, 100, 100, 121, 128, 133, 141, 157, 160, 162, 171, 186, 199, 207, 209, 218, 227, 229, 230, 233, 246, 266, 268, 275, 279, 286, 300, 303, 310, 314, 337, 346, 352, 366, 371, 380, 385, 406, 432, 437, 444, 457, 495, 501, 512, 548, 710, 711, 749, 766, 767, 792, 793, 810, 820, 832, 838, 876], "ζ = 1": [80, 90, 92, 92, 101, 127, 132, 147, 153, 157, 161, 172, 180, 189, 197, 200, 205, 216, 221, 224, 226, 229, 252, 257, 262, 270, 276, 297, 298, 315, 319, 321, 336, 337, 350, 357, 378, 380, 382, 400, 409, 433, 441, 467, 503, 503, 503, 550, 710, 712, 759, 766, 774, 782, 796, 799, 818, 829, 838, 886]}, "(0, 0, ζ)": {"ζ = 0": [0, 0, 0, 92, 97, 124, 143, 143, 143, 149, 150, 157, 163, 186, 187, 200, 206, 221, 231, 235, 240, 245, 254, 258, 265, 279, 284, 289, 295, 298, 302, 319, 330, 349, 366, 369, 377, 386, 399, 416, 432, 438, 445, 468, 486, 497, 511, 542, 712, 743, 746, 746, 792, 794, 796, 809, 829, 829, 835, 835], "ζ = 1/4*": [47, 49, 100, 105, 123, 124, 129, 139, 144, 154, 156, 159, 164, 176, 185, 196, 198, 214, 232, 238, 242, 246, 253, 261, 266, 276, 288, 291, 295, 300, 303, 325, 330, 340, 357, 364, 365, 388, 401, 404, 432, 434, 462, 471, 491, 495, 518, 537, 723, 739, 746, 752, 794, 796, 797, 807, 827, 829, 831, 834], "ζ = 1/2": [88, 88, 105, 105, 114, 114, 128, 128, 159, 159, 170, 170, 181, 181, 193, 193, 211, 211, 227, 227, 238, 238, 246, 246, 271, 271, 286, 286, 301, 301, 320, 320, 335, 335, 353, 353, 373, 373, 400, 400, 434, 434, 472, 472, 495, 495, 527, 527, 735, 735, 753, 753, 798, 798, 800, 800, 825, 825, 831, 831]}}, "density_of_states": {"bin_width_cm-1": 50, "percent_of_modes": [0, 4, 10, 12, 11, 10, 9, 9, 6, 4, 5, 0, 0, 0, 5, 6, 8, 1]}, "mean_frequency_cm-1": 378, "mean_frequency_by_element_cm-1": {"Ca": 210, "Co": 206, "Ge": 296, "O": 462}, "debye_temperature_of_the_mean_frequency_K": 726, "widest_gap_cm-1": 159, "branch_groups": [{"branches": 44, "range_cm-1": [0, 476], "kinetic_energy_percent": {"O": 51, "Ge": 22, "Ca": 14, "Co": 14}}, {"branches": 4, "range_cm-1": [485, 550], "kinetic_energy_percent": {"O": 76, "Ge": 22}}, {"branches": 12, "range_cm-1": [709, 886], "kinetic_energy_percent": {"O": 88, "Ge": 12}}], "zero_point_energy_meV_per_atom": 70.3, "vibrational_free_energy_meV_per_atom": {"50 K": 70, "100 K": 69, "200 K": 60, "298 K": 45, "600 K": -39, "1000 K": -205}, "vibrational_entropy_J_per_K_mol_atoms": {"50 K": 0.9, "100 K": 4.3, "200 K": 12.1, "298 K": 18.8, "600 K": 33.5, "1000 K": 45.6}, "isochoric_heat_capacity_J_per_K_mol_atoms": {"50 K": 2.4, "100 K": 7.7, "200 K": 14.9, "298 K": 18.6, "600 K": 22.8, "1000 K": 24.1}, "isochoric_specific_heat_at_298_K_J_per_g_K": 0.548, "mean_on_site_force_constant_N_per_m": {"Ca": 120, "Co": 172, "Ge": 575, "O": 253}, "rms_displacement_along_one_axis_at_298_K_Å": {"Ca": 0.085, "Co": 0.074, "Ge": 0.068, "O": 0.086}, "rms_displacement_along_one_axis_at_0_K_Å": {"Ca": 0.048, "Co": 0.041, "Ge": 0.035, "O": 0.057}, "rms_displacement_by_axis_at_298_K_Å": {"Ca": {"a": 0.093, "b": 0.081, "c": 0.083}, "Co": {"a": 0.077, "b": 0.076, "c": 0.07}, "Ge": {"a": 0.064, "b": 0.073, "c": 0.068}, "O": {"a": 0.084, "b": 0.091, "c": 0.085}}}, "structure": {"cell": {"a": 10.163, "b": 8.946, "c": 5.452, "beta": 105.04}, "sites": [["Ca", "4e", 0, 0.1964, 0.25], ["Co", "4e", 0, 0.5907, 0.25], ["Ge", "8f", 0.2154, 0.0984, 0.7717], ["O", "8f", 0.1089, 0.4072, 0.1362], ["O", "8f", 0.1367, 0.2631, 0.6553], ["O", "8f", 0.1413, 0.0293, 0.0144]], "relaxed_in": "r²SCAN+U (U = 2.3 eV on Co)", "starting_structure": "a calculated one from the Materials Project"}, "ground_state": {"method": "r²SCAN+U", "program": "dft", "energy_above_hull_meV_per_atom": 0, "magnetic_order": "antiferromagnetic"}, "notes_on_the_results": {"notes": ["The zone's boundary is listed only where a wave doubles the cell. The softest mode there has 49% of its kinetic energy on Ge, 22% on O, 17% on Co and 11% on Ca.", "The forces are those of its calculated antiferromagnetic order at 0 K."]}, "run_times": {"this_property": ["r²SCAN+U single point, 139 runs (spin-polarised): from 31 s (40 atoms, 48 k-points) to 3.0 min (80 atoms, 24 k-points) on 16 vCPUs (AMD EPYC), summing to 4.2 h.", "PBEsol+U single point (40 atoms, 24 k-points, spin-polarised): 69 s on 4 vCPUs (Intel Xeon Platinum 8488C).", "PBEsol+U single point, 2 runs (40 atoms, spin-polarised): 10 s (24 k-points) and 22 s (84 k-points) on 16 vCPUs (AMD EPYC).", "PBEsol+U search for the lowest filling of the orbitals (40 atoms, 6 k-points, spin-polarised, light settings): 2.3 min on 4 vCPUs (Intel Xeon 6975P-C).", "PBEsol+U relaxation (40 atoms, 24 k-points, spin-polarised, 6 steps): 5 s on one H100 GPU.", "PBEsol+U single point with band energies (40 atoms, 84 k-points, bands at 58 k-points, spin-polarised): 38 s on 16 vCPUs (AMD EPYC).", "PBEsol+U single point with band energies (40 atoms, 84 k-points, bands at 21 k-points, spin-polarised): 4 s on one H100 GPU.", "PBEsol+U DFPT permittivity and Born charges with their ground state (40 atoms, 45 k-points, 96-point k-mesh for the field's response in a reduced basis, spin-polarised): 5.2 min on one H100 GPU.", "phonopy, phonon spectrum and thermal properties from given force constants (20 atoms): 14 s on 4 vCPUs (Intel Xeon).", "phonopy, phonon density of states from given force constants (20 atoms): 5 s on 4 vCPUs (Intel Xeon).", "phonopy, phonon dispersion from given force constants (20 atoms): 1 s on 4 vCPUs (Intel Xeon).", "Together these used 67 vCPU-hours and 5.3 min of an H100."]}}